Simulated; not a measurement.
{"formula": "BiAlS3", "space_group": "P2_1/c", "property": "dielectric response", "method": {"name": "r²SCAN perturbation theory for the field, and r²SCAN+rVV10 finite displacements for the vibrations, at 0 K", "program": "dft", "known_error": "In our tests of r²SCAN on salts of Pb or Bi, without spin–orbit coupling, the static permittivity was typically 17% from the measured one and up to 68% (12 crystals), and no electronic permittivity under 10 was compared with a measurement."}, "notes": ["The indices and the reflectance, at normal incidence, hold well below the gap and above the vibrations, and the polarisability is by Clausius and Mossotti's relation. A single permittivity is a mean over directions, and the single index and the reflectance follow from the mean electronic permittivity. The principal indices are listed lowest first, and the birefringence is their spread.", "Tensors have x along a and y in the plane of a and b, and a Born tensor is that of the atom at its site's listed position, with a row for each direction of the field. An element's sites are numbered in the structure's order.", "The listed frequencies are harmonic, at Γ and transverse, with each degenerate set given once. Stability away from Γ wasn't calculated.", "The remaining notes are on the crystal's structure and ground state.", "Without spin–orbit coupling, the gap in r²SCAN+rVV10 of a compound of Pb, Bi or Po can be far wider than the real one, as it is in PbTe and Bi₂Te₃.", "With spin–orbit coupling a gap in r²SCAN+rVV10 is usually too narrow, so it needn't be nearer the real one than the gap without."], "structure": {"cell": {"a": 8.259, "b": 6.113, "c": 10.241, "beta": 113.94}, "sites": [["Bi", "4e", 0.2001, 0.2395, 0.2179], ["Al", "4e", 0.4157, 0.736, 0.9403], ["S", "4e", 0.1366, 0.6571, 0.7703], ["S", "4e", 0.3059, 0.0842, 0.9775], ["S", "4e", 0.4667, 0.5604, 0.1517]], "relaxed_in": "r²SCAN+rVV10", "starting_structure": "a calculated one from the Alexandria database"}, "values": {"static_permittivity": 21.1, "electronic_permittivity": 7.39, "ionic_permittivity": 13.7, "refractive_index": 2.72, "principal_refractive_indices": [2.562, 2.742, 2.845], "birefringence": 0.283, "reflectance_below_the_gap": 0.214, "electronic_polarisability_Å3_per_formula_unit": 19.2, "static_permittivity_tensor": [[34.7, 0, -2.4], [0, 16.7, 0], [-2.4, 0, 12.0]], "electronic_permittivity_tensor": [[8.08, 0, -0.11], [0, 7.52, 0], [-0.11, 0, 6.57]], "born_charges_e": [{"site": "Bi", "mean": 4.45, "tensor": [[5.65, 0.13, -0.45], [-0.92, 4.21, 0.19], [-0.35, 0.67, 3.48]]}, {"site": "Al", "mean": 2.76, "tensor": [[2.06, 0.08, 0.91], [-0.3, 3.36, 0.29], [0.4, 0.3, 2.84]]}, {"site": "S1", "mean": -2.31, "tensor": [[-3.09, 0.98, -0.43], [0.77, -2.73, -0.6], [-0.59, -0.21, -1.11]]}, {"site": "S2", "mean": -2.34, "tensor": [[-1.69, -0.02, 0.51], [0.13, -2.45, 0.19], [0.34, -0.03, -2.87]]}, {"site": "S3", "mean": -2.56, "tensor": [[-2.93, -0.53, -0.54], [-0.61, -2.4, -0.37], [0.21, 0.09, -2.35]]}], "infrared_active_frequencies_cm-1": [50, 57, 68, 75, 94, 109, 118, 129, 142, 162, 175, 202, 220, 249, 256, 272, 290, 295, 304, 309, 321, 329, 342, 375, 407, 411, 447], "permittivity_that_each_adds": [0.17, 0.87, 6.57, 0.17, 0.04, 0.3, 0.4, 0.53, 0.29, 0.69, 0.13, 0.07, 0.29, 0.14, 0.56, 0.38, 0.06, 0.65, 0.14, 0.01, 0.06, 0.35, 0.02, 0.31, 0.01, 0.52, 0.0], "other_optical_frequencies_cm-1": [31, 48, 64, 72, 74, 85, 106, 108, 151, 163, 192, 201, 213, 214, 224, 231, 251, 263, 267, 277, 283, 300, 319, 328, 332, 335, 382, 393, 407, 418], "highest_polar_longitudinal_frequency_cm-1": 461}, "ground_state": {"method": "r²SCAN+rVV10", "program": "dft", "energy_above_hull_meV_per_atom": 51, "magnetic_order": "none"}, "notes_on_the_results": {"notes": ["Of the 13.7 that the ions add to the mean permittivity, 6.57 comes from the vibration at 68 cm⁻¹ (kinetic energy 42% S, 36% Bi and 22% Al). The lowest vibration that adds 0.1 or more is at 50 cm⁻¹ (66% Bi and 24% S), and adds 0.17. The polar vibrations' mean frequency, weighted by what each adds and taken over inverse squares, is 83 cm⁻¹.", "The lowest optical vibration's kinetic energy is 85% Bi and 14% S, and the highest one's 64% Al and 36% S.", "The structure's symmetry forbids piezoelectricity."]}, "run_times": {"this_property": ["r²SCAN+rVV10 finite-difference Γ-point phonons with their ground state (20 atoms, 36 k-points): 2.3 min on 16 vCPUs (AMD EPYC).", "r²SCAN DFPT permittivity and Born charges with their ground state (20 atoms, 36 k-points, further k-points of its own for the field's response): 25 s on 16 vCPUs (AMD EPYC).", "Together these used 44 vCPU-minutes."]}}